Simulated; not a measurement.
{"formula": "Ni3VSb2(PO4)6", "space_group": "R3", "property": "effective masses", "method": {"name": "r²SCAN+U without spin–orbit coupling or phonons, as the bare bands' conductivity masses, averaged over each edge's carriers at 300 K", "program": "The DFT code and BoltzTraP2 26.3.1"}, "notes": ["A carrier's mass is the harmonic mean over directions.", "The distance to the next band is the least at one k-point, among the states within 0.1 eV of the edge.", "The moments are held in their order, which a real crystal may have lost at 300 K. Another order, even of nearly the same energy, can halve or double a heavy mass.", "Values are capped at 50 mₑ. A heavier mass is only rough, and the interpolation's noise can make it far too light.", "These masses can depend strongly on the U, and with the same U two codes differed by a quarter in one of our tests. Real carriers in such a crystal may hop as small polarons, which are left out.", "The remaining notes are on the crystal's structure and ground state.", "In our tests on oxides of divalent Mn or Ni, the gap in r²SCAN with a U was mostly too narrow, by up to 1.8 eV.", "r²SCAN+U can choose the wrong magnetic order, or give one to a crystal that really has none."], "caution": "Some of these results are doubtful; see the notes after them.", "values": {"electron_mass_mₑ": 4.9, "electron_masses_by_direction_mₑ": {"in the ab plane": 3.5, "along c": 18}, "electron_density_of_states_mass_mₑ": 2.8, "effective_density_of_conduction_states_at_300_K_per_cm3": 1.2e+20, "distance_to_the_next_conduction_band_of_its_spin_eV": 0.67, "hole_mass_mₑ": 32, "hole_masses_by_direction_mₑ": {"in the ab plane": 24, "along c": "over 50"}, "hole_density_of_states_mass_mₑ": 13, "effective_density_of_valence_states_at_300_K_per_cm3": 1.2e+21, "distance_to_the_next_valence_band_of_its_spin_eV": 0.27}, "structure": {"cell": {"a": 8.561, "c": 21.573}, "sites": [["Ni", "3a", 0, 0, 0], ["Ni", "3a", 0, 0, 0.1989], ["Ni", "3a", 0, 0, 0.4937], ["V", "3a", 0, 0, 0.7036], ["Sb", "3a", 0, 0, 0.3513], ["Sb", "3a", 0, 0, 0.8667], ["P", "9b", 0.0384, 0.6653, 0.7599], ["P", "9b", 0.0486, 0.3778, 0.2635], ["O", "9b", -0.0097, 0.1982, 0.5366], ["O", "9b", 0.0085, 0.1858, 0.6541], ["O", "9b", 0.0139, 0.836, 0.7539], ["O", "9b", 0.0281, 0.811, 0.035], ["O", "9b", 0.0249, 0.1871, 0.2731], ["O", "9b", 0.1344, 0.6874, 0.8203], ["O", "9b", 0.1591, 0.6619, 0.0926], ["O", "9b", 0.1681, 0.4799, 0.5962]], "relaxed_in": "r²SCAN+U (U = 2.4 eV on Ni and 1 eV on V)", "starting_structure": "a calculated one from the Materials Project"}, "ground_state": {"method": "r²SCAN+U", "program": "dft", "energy_above_hull_meV_per_atom": 122, "magnetic_order": "antiferromagnetic"}, "notes_on_the_results": {"notes": ["Holes: 24.2 mₑ in the ab plane and 88 along c, with a harmonic mean of 31.9. Their density-of-states mass, with all bands and valleys, is 13.4 mₑ. At the edge's own wavevector, the next band of its spin lies 0.44 eV lower. Among the states within 0.1 eV of the edge, that vertical distance falls to about 0.27 eV.", "The gap of these bands, 0.48 eV, is well under HSE06's, 1.17, but HSE06 can overstate the gaps of such compounds, so either may be the nearer.", "The real crystal may be a metal, without these band edges.", "The magnetic cell is twice as large as the crystal's primitive cell. That folds the bands, so the next band can be the same one, brought from another wavevector."], "on_the_method": {"known_error": "We have no test on magnets or on bands as narrow as its electrons' and holes', whose masses depend strongly on the functional and the U, and whose real carriers often hop as small polarons."}}, "run_times": {"this_property": ["r²SCAN+U single point with band energies, 8 runs (72 atoms, 49 k-points, spin-polarised): from 36 s (bands at 1 k-point) to 13 min (bands at 160 k-points) on 16 vCPUs, summing to 41 min.", "BoltzTraP2, band interpolation and Boltzmann transport (72 atoms, 12 bands, 68 irreducible k-points): 3 s on 4 vCPUs (Intel Xeon).", "Together these used 11 vCPU-hours."]}}